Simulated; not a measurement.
{"formula": "BiVO4", "space_group": "C2", "property": "piezoelectric response", "method": {"name": "r²SCAN, from the Berry phases and stresses of strained cells, the Born charges and the vibrations at Γ, at 0 K", "program": "dft", "known_error": "In our tests of r²SCAN on three crystals like wurtzite, d₃₃ was 2 to 20% from the measured one, and a soft crystal's coefficients, or those whose electrons' and atoms' parts largely cancel, can be much further off."}, "notes": ["The coefficients are the independent ones of one domain, in Voigt's notation, with x along a and y in the plane of a and b. e is for a held strain, and d for a free crystal. Both change sign in the inverted crystal.", "The values leave out spin–orbit coupling.", "The remaining notes are on the crystal's structure and ground state.", "With spin–orbit coupling a gap in r²SCAN is usually too narrow, so it needn't be nearer the real one than the gap without."], "structure": {"cell": {"a": 7.734, "b": 5.485, "c": 5.263, "beta": 123.84}, "sites": [["Bi", "2a", 0, 0, 0], ["V", "2b", 0, 0.4327, 0.5], ["O", "4c", 0.1212, 0.2621, 0.8354], ["O", "4c", 0.193, 0.6101, 0.5433]], "relaxed_in": "r²SCAN", "starting_structure": "a calculated one from the Materials Project"}, "values": {"largest_longitudinal_e_C_per_m2": 1.41, "largest_longitudinal_d_pC_per_N": 38.2, "largest_shear_d_pC_per_N": 63.4, "size_of_hydrostatic_d_pC_per_N": 48.3, "largest_longitudinal_g_mV_m_per_N": 254, "largest_thickness_coupling_k2_percent": 32.8, "largest_shear_thickness_coupling_k2_percent": 34.1, "largest_clamped_film_e31f_C_per_m2": 1.76, "largest_harvesting_figure_GPa": 32.2, "e_C_per_m2": {"e14": 0.01, "e16": 0.7, "e21": 1.09, "e22": 1.0, "e23": 1.05, "e25": 0.39, "e34": 0.96, "e36": -0.35}, "d_pC_per_N": {"d14": 17.7, "d16": 57.1, "d21": 9.8, "d22": 30.5, "d23": 8.0, "d25": 9.7, "d34": 57.4, "d36": -5.3}, "elastic_constants_GPa": {"C11": 49.7, "C12": 8.2, "C13": 22.0, "C22": 34.3, "C23": 3.9, "C33": 66.8, "C44": 16.3, "C55": 57.7, "C66": 13.7, "C15": 18.1, "C25": -16.4, "C35": 19.2, "C46": -4.8}}, "ground_state": {"method": "r²SCAN", "program": "dft", "energy_above_hull_meV_per_atom": 51, "magnetic_order": "none"}, "notes_on_the_results": {"notes": ["The longitudinal e is largest in size along (x, y, z) = (0.00, 0.71, 0.70), at +1.41 C/m². Of that, +0.29 comes from the electrons with the atoms held, and +1.12 from the atoms' shifts, to which the vibration at 129 cm⁻¹ (45% O, 35% Bi and 21% V, by kinetic energy) gives +0.63.", "A plate's most nearly longitudinal thickness vibration has a coupling k² of up to 32.8%, with the plate's normal along (x, y, z) = (0.25, 0.93, 0.28). Along it, the static permittivity with the cell held is 11.3, and the stiffness against stretching is 30 GPa. A shear thickness vibration's k² is up to 34.1%, with the normal along (x, y, z) = (−0.66, 0.00, 0.75). Its motion is along (x, y, z) = (0.00, 1.00, 0.00), with an e of 1.01 C/m² in size and a stiffness at zero field of 19.9 GPa. The static permittivity along that normal is 11.2.", "In a film that its substrate holds in the plane, the transverse coefficient e₃₁,f, which is the charge on its faces for a stretch in the plane, is up to 1.76 C/m² in size, with the film's normal along b. With that normal, e₃₁,f is +1.76 C/m² for a stretch along (x, y, z) = (0.69, 0.00, 0.72), against +0.03 for one across that. Of the +1.76, +0.31 comes from the electrons with the atoms held, and +1.45 from the atoms' shifts. The harvesting figure e₃₁,f²/ε is up to 32.2 GPa, with the normal along b, where the film's relative permittivity is 10.9.", "In size, the largest longitudinal d is 38.2 pC/N, along (x, y, z) = (0.49, 0.74, 0.46). The largest voltage coefficient g of a plate with electrodes on its faces, which is d over the free crystal's permittivity, both along its normal, is 254 mV m/N, along (x, y, z) = (−0.22, 0.96, 0.16). The largest shear coefficient of any cut is 63.4 pC/N in size, with the field along (x, y, z) = (0.70, 0.00, 0.72), and the shear in a plane that contains the field. The hydrostatic coefficient, which is the polarisation that an equal pressure on all sides gives, is 48.3 pC/N in size. For a field along the polar axis, in whichever sense gives the larger result, the least of the three principal strain coefficients is 3.9 pC/N, so the crystal swells in every direction.", "The remaining notes are on the crystal's structure and ground state.", "The crystal lies 51 meV per atom above another structure of this formula, one from the Materials Project in space group I4_1/a.", "Without spin–orbit coupling, a wide gap in r²SCAN of an oxide of Bi is typically within about 10% of the measured edge of absorption."]}, "run_times": {"this_property": ["r²SCAN DFPT Γ-point phonons, permittivity and Born charges with their ground state (6 atoms, 100 k-points, further k-points of its own for the field's response): 8 s on 16 vCPUs (AMD EPYC).", "r²SCAN single point with Berry-phase polarisation, 9 runs (6 atoms, 6×6×6 k-mesh): 5 to 11 s each on 4 vCPUs (AMD EPYC), summing to 66 s.", "Together these used 6.5 vCPU-minutes."]}}